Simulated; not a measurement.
{"formula": "CuMg30CrO32", "space_group": "P4/mmm", "property": "effective masses", "method": {"name": "r²SCAN+U without spin–orbit coupling or phonons, as the bare bands' conductivity masses, averaged over each edge's carriers at 300 K", "program": "The DFT code and BoltzTraP2 26.3.1"}, "notes": ["A carrier's mass is the harmonic mean over directions.", "The distance to the next band is the least at one k-point, among the states within 0.1 eV of the edge.", "A density-of-states mass is that of one band with both spins which would hold as many carriers.", "The moments are held in their order, which a real crystal may have lost at 300 K. Another order, even of nearly the same energy, can halve or double a heavy mass.", "Values are capped at 50 mₑ. A heavier mass is only rough, and the interpolation's noise can make it far too light.", "The calculated cell is nearly 32 copies of a smaller one. That folds the bands, so the next band can be the same one, brought from another wavevector.", "These masses can depend strongly on the U, and with the same U two codes differed by a quarter in one of our tests. Real carriers in such a crystal may hop as small polarons, which are left out.", "The remaining notes are on the crystal's structure and ground state.", "r²SCAN binds monovalent Cu in oxides too weakly against divalent Cu and the metal, by about 0.1 eV for each Cu atom in our test against measurement. So it makes Cu₂O unstable against CuO and Cu, though the real one is stable.", "In our tests on oxides, the gap in r²SCAN with a U missed measured ones by 0.5 eV on average, and was about as often too wide as too narrow.", "r²SCAN+U can choose the wrong magnetic order, or give one to a crystal that really has none."], "caution": "Some of these results are doubtful; see the notes after them.", "values": {"electron_mass_mₑ": 44, "electron_masses_by_direction_mₑ": {"in the ab plane": 29, "along c": "over 50"}, "electron_density_of_states_mass_mₑ": 12, "effective_density_of_conduction_states_at_300_K_per_cm3": 1.1e+21, "distance_to_the_next_conduction_band_of_its_spin_eV": 0.28, "distance_to_the_conduction_bottom_of_the_other_spin_eV": 0.79, "hole_mass_mₑ": "over 50", "hole_masses_by_direction_mₑ": {"in the ab plane": "over 50", "along c": "over 50"}, "hole_density_of_states_mass_mₑ": 11, "effective_density_of_valence_states_at_300_K_per_cm3": 9.8e+20, "distance_to_the_next_valence_band_of_its_spin_eV": 0.19, "distance_to_the_valence_top_of_the_other_spin_eV": 0.03}, "structure": {"cell": {"a": 8.409, "c": 8.438}, "sites": [["Cu", "1a", 0, 0, 0], ["Mg", "1c", 0.5, 0.5, 0], ["Mg", "1d", 0.5, 0.5, 0.5], ["Mg", "2e", 0, 0.5, 0.5], ["Mg", "2f", 0, 0.5, 0], ["Mg", "4j", 0.2482, 0.2482, 0], ["Mg", "4k", 0.2507, 0.2507, 0.5], ["Mg", "8s", 0.2489, 0, 0.2455], ["Mg", "8t", 0.2497, 0.5, 0.2489], ["Cr", "1b", 0, 0, 0.5], ["O", "2g", 0, 0, 0.2664], ["O", "2h", 0.5, 0.5, 0.2514], ["O", "4i", 0, 0.5, 0.2537], ["O", "4l", 0.2609, 0, 0], ["O", "4m", 0.2437, 0, 0.5], ["O", "4n", 0.2513, 0.5, 0], ["O", "4o", 0.2489, 0.5, 0.5], ["O", "8r", 0.2494, 0.2494, 0.2506]], "relaxed_in": "r²SCAN+U (U = 1 eV on Cr)", "starting_structure": "a calculated one from the Alexandria database"}, "ground_state": {"method": "r²SCAN+U", "program": "dft", "energy_above_hull_meV_per_atom": 23, "magnetic_order": "ferromagnetic", "kind_of_order_is_decided_in_this_method": false}, "notes_on_the_results": {"notes": ["Electrons: 29.3 mₑ in the ab plane and 6100 along c, with a harmonic mean of 43.9. Their density-of-states mass, that of one band with both spins which would hold as many carriers as all their valleys do, is 12.1 mₑ. At the edge's own wavevector, the next band of its spin lies 0.47 eV higher. Among the states within 0.1 eV of the edge, that vertical distance falls to about 0.28 eV. The other spin's edge lies about 0.79 eV higher.", "Holes: 57 mₑ in the ab plane and over 6400 along c, with a harmonic mean of 85. Their density-of-states mass, that of one band with both spins which would hold as many carriers as all their valleys do, is 11.5 mₑ. At the edge's own wavevector, the next band of its spin lies 0.21 eV lower. Among the states within 0.1 eV of the edge, that vertical distance falls to about 0.19 eV. The other spin's edge lies about 0.03 eV lower.", "The gap of these bands, 1.20 eV, is well under HSE06's, 3.01, but HSE06 can overstate the gaps of such compounds, so either may be the nearer.", "The remaining notes are on the crystal's structure and ground state.", "The magnetic order is undecided, since the lowest states are too close to rank with confidence. The spins lie 8.4 Å or more apart and hardly couple, so they would be paramagnetic at all but the lowest temperatures."], "on_the_method": {"known_error": "We have no test on magnets or on bands as narrow as its electrons' and holes', whose masses depend strongly on the functional and the U, and whose real carriers often hop as small polarons."}}, "run_times": {"this_property": ["r²SCAN+U single point with band energies, 4 runs (64 atoms, 150 k-points, spin-polarised): from 84 s (bands at 18 k-points) to 8.3 min (bands at 320 k-points) on 16 vCPUs (Intel Xeon), summing to 20 min.", "BoltzTraP2, band interpolation and Boltzmann transport (64 atoms, 6 bands, 91 irreducible k-points): 2 s on 4 vCPUs (AMD EPYC).", "Together these used 5.2 vCPU-hours."]}}